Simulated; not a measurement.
{"formula": "HfIrGa2", "space_group": "Cmcm", "property": "Mössbauer parameters", "of": {"nucleus": "193Ir"}, "method": {"name": "r²SCAN", "program": "dft", "known_error": "These runs use's own PAW data, which differ from the ground state's."}, "notes": ["Spin–orbit coupling is left out, which can move the gradients at and beside Hf and Ir. In our tests it moved some heavy elements' by next to nothing, and Bi's in Bi₂Se₃ by over half."], "values": {"sites": {"Ir": {"isomer_shift_mm_per_s": 0.39, "quadrupole_splitting_mm_per_s": 2.83, "Vzz_1e21_V_per_m2": 17.5, "asymmetry": 0.56, "Vzz_axis": "along c"}}}, "structure": {"cell": {"a": 4.208, "b": 9.636, "c": 6.463}, "sites": [["Hf", "4c", 0, 0.0851, 0.25], ["Ir", "4c", 0, 0.7976, 0.25], ["Ga", "8f", 0, 0.3708, 0.0485]], "relaxed_in": "r²SCAN", "starting_structure": "a calculated one from the Alexandria database"}, "ground_state": {"method": "r²SCAN", "program": "dft", "energy_above_hull_meV_per_atom": 49, "magnetic_order": "none"}, "notes_on_the_results": {"notes": ["The parameters are for atoms at rest. Velocities are for the γ ray of 73 keV. The splitting has the sign of eQVzz, for the ground level's tabulated quadrupole moment Q of +751 mb (Stone, IAEA, INDC(NDS)-0833, 2021).", "By Löwdin's projections in the DFT code, Ir's d orbitals hold 8.06 electrons, and dxy + dx²−y² − (dxz + dyz)/2 − dz² is +0.02, with z along the axis of Vzz. These counts move charge from anions to cations, so they compare only between sites with like neighbours, and to about 0.03 electron. A positive imbalance makes Vzz more positive, but uneven p orbitals, which aren't counted, often outweigh it.", "The isomer shift is against Ir metal, from the density at the nucleus by a straight line that is fitted to the measured shifts of 7 sites. So few sites make the known error itself unsure, and five of them are complex ions, which we calculated in salts of our own choice.", "The remaining notes are on the crystal's structure and ground state.", "The crystal lies 49 meV per atom above another structure of this formula, one built by analogy with a form of HfRhGa₂, in space group I4mm."]}, "run_times": {"this_property": ["r²SCAN single point with electric field gradients (8 atoms, 3,240 k-points): 1.9 min on 4 vCPUs (Intel Xeon).", "r²SCAN single point with electric field gradients on a coarser k-mesh as a check (8 atoms, 1,350 k-points): 26 s on 4 vCPUs (Intel Xeon).", "r²SCAN single point (8 atoms, 750 k-points): 38 s on 4 vCPUs (AMD EPYC).", "Together these used 12 vCPU-minutes."]}}